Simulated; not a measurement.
{"formula": "PbNi2F9", "space_group": "C2", "property": "magnetic ground state among collinear orders", "method": {"name": "r²SCAN+U (U = 2.4 eV on Ni)", "program": "dft", "known_error": "On oxides and halides with a U in our tests, it told rightly whether a magnet has a net moment or is an antiferromagnet in 158 of 184, missed measured ordered moments by 0.3 μB on average, and gave an order to 10 of 11 that really have none. Its competing phases and elements may have used any of our builds. Put on one zero, their energies agreed within 0.13 meV per atom in nine of ten, but about one magnetic run in fifty ended in another state."}, "notes": ["The moments are spins alone, and a site's is that within a sphere whose radius is about 0.4 of its atom's shortest bond.", "A label such as Ni1 counts that element's sites, in the structure's order.", "The values with spin–orbit coupling rest on a further run, with no atom moved and the spins started along c. All the others leave it out.", "In our tests on five chlorides and bromides, the gap in r²SCAN with a U was up to 1.5 eV too narrow. We have tested no fluoride, whose gap may be several eV too narrow.", "With a U, an order of the d orbitals can distort a crystal far more than it really does."], "caution": "Some of these results are doubtful; see the notes after them.", "values": {"magnetic_order": "antiferromagnetic", "kind_of_order_is_decided_in_this_method": true, "net_moment_μB_per_formula_unit": 0.0, "site_moments_μB": {"Ni1": [1.61, -1.61], "Ni2": [1.12, -1.12], "F3": [0.03, -0.03], "F4": [0.05, -0.05]}, "with_spin_orbit": {"sizes_of_spin_moments_μB": {"Ni": {"from": 1.12, "to": 1.61}}}, "without_it_on_the_same_k_points": {"sizes_of_spin_moments_μB": {"Ni": {"from": 1.12, "to": 1.61}}}, "list_of_orders": [{"order": "parallel spins", "energy_meV_per_magnetic_atom": 0}, {"order": "spins opposed in none of the Ni–Ni pairs at 3.54 Å and all at 5.80 Å", "energy_meV_per_magnetic_atom": 3.5}, {"order": "the ground state's order (spins opposed in 1/6 of the Ni–Ni pairs at 3.54 Å and 1/3 at 5.80 Å)", "energy_meV_per_magnetic_atom": 22}, {"order": "spins opposed in 1/3 of the Ni–Ni pairs at 3.54 Å and 1/3 at 5.80 Å", "energy_meV_per_magnetic_atom": 42}, {"order": "spins opposed in all of the Ni–Ni pairs at 3.54 Å and none at 5.80 Å (1.7 μB on Ni)", "energy_meV_per_magnetic_atom": 162}]}, "structure": {"cell": {"a": 16.638, "b": 4.887, "c": 8.644, "beta": 120.85}, "sites": [["Pb", "4c", 0.2479, 0, 0.2463], ["Ni", "4c", 0.0717, 0.0066, 0.7388], ["Ni", "4c", 0.0738, 0.5092, 0.2403], ["F", "2a", 0, 0.6469, 0], ["F", "2b", 0, 0.1436, 0.5], ["F", "4c", 0.0038, 0.6773, 0.3196], ["F", "4c", 0.0047, 0.202, 0.1864], ["F", "4c", 0.1522, 0.8166, 0.3107], ["F", "4c", 0.1542, 0.8634, 0.9886], ["F", "4c", 0.1552, 0.3381, 0.1749], ["F", "4c", 0.1615, 0.3203, 0.8232], ["F", "4c", 0.1627, 0.8337, 0.6806], ["F", "4c", 0.1662, 0.3597, 0.4935]], "relaxed_in": "r²SCAN+U (U = 2.4 eV on Ni)", "starting_structure": "a calculated one, made by putting other elements into a structure from the Materials Project or the Crystallography Open Database and relaxing it with the learned potential PET-OMat"}, "ground_state": {"method": "r²SCAN+U", "program": "dft", "energy_above_hull_meV_per_atom": 59}, "notes_on_the_results": {"notes": ["By their coarse meshes of k-points, the list's energies can be several meV off.", "The crystal's relaxation began in space group P321 with 12 atoms in the primitive cell, and didn't keep that symmetry.", "Spins are parallel out to 3.56 Å, and opposed in all of the Ni2–Ni2 pairs at 3.58 Å and in none of the Ni1–Ni1 pairs at 4.89 Å. The spins form (001) layers 3.7 Å apart, two up and two down.", "This is the lowest state found from 11 collinear starts. The list's distances and energies, per Ni, are from rougher runs with fewer k-points, on the structure relaxed from parallel spins. With the two compared states relaxed and with the full k-points, this state lies 3.2 meV per Ni below parallel spins. The list leaves out further states, from +42 up.", "This order ends lower than in the list, after a relaxation that strains the crystal by up to 1.5% and shifts atoms by up to 0.12 Å.", "The electrons with a U may settle in several states, and this is the lowest that a search found in this cell. The orbitals with a U have less symmetry than the starting structure, and the atoms were free to follow. A run that starts from free atoms' orbitals, with high parallel spins, ends instead in a metal. That lies 12 meV per atom above the lowest state that a search of the orbitals finds, with both on a starting guess that a learned potential had relaxed and DFT hadn't.", "The ground state's band edges weren't searched for again with spin–orbit coupling, so its gap with that may be too wide."]}}